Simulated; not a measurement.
{"series": "Reduction of M(VI) with 2 × chloride, at a net charge of 0, to M(V), with a proton for each electron", "what_changes": "the element M", "about": "These values are gathered from the members' own records, and the series may have further members that aren't given here. A pair of members is compared in the methods that have both. The methods disagree on it if two put it in opposite orders, each by more than any stated margin, and it's otherwise too close to tell if one is within that margin. Signs are counted likewise. A percentage is null where the mean size is within the margin. Agreement between methods doesn't show that they're right.", "quantities": [{"quantity": "standard potential against the hydrogen electrode, in V, with 12 outer waters", "methods_and_checks": ["Single points in def2-TZVPD and SMD water, with any CCSD(T) in a local approximation (DLPNO) and near its basis limit, on B3LYP-D4's structures and vibrations of the lowest forms that a learned potential proposed, at 25 °C. Any CCSD(T) has ωB97M-V's outer waters. All methods share their arrangements, which scatter by about 6 kJ/mol a solute, so small differences between members may be chance. Against 76 potentials that were measured, or follow from measured constants, ωB97M-V's values with 12 outer waters were 0.20 V off on average (34% of their mean size), with a mean error of +0.12. The other methods' average misses were: PBE0-D3(BJ) 0.19, r²SCAN-D4 0.31, CCSD(T) 0.08 (on 12). Between like-charged cases that differ only in the ion or the ligand, the 104 changes were off by 35% of their measured mean size, and 96% of the 83 of 0.2 V or more had the right sign. Within one oxidation state, the 46 changes were off by 14% of their measured mean size, and 100% of the 35 of 0.2 V or more had the right sign. The check of ωB97M-V, whose marks were 0.3 V, 50% and 85%, was passed."], "members": [{"member": "Mo", "note": "[MoO₂Cl₂(H₂O)₂] + H⁺ + e⁻ ⇌ [MoOCl₂(OH)(H₂O)₂].", "ωB97M-V": 0.7, "PBE0-D3(BJ)": 0.63, "r²SCAN-D4": 0.32}, {"member": "W", "note": "[WO₂Cl₂(H₂O)₂] + H⁺ + e⁻ ⇌ [WOCl₂(OH)(H₂O)₂].", "ωB97M-V": 0.33, "PBE0-D3(BJ)": 0.26, "r²SCAN-D4": 0.01}], "agreement": {"margin": 0.05, "all methods": {"on_each_member's_sign": {"agree": 1, "disagree": 0, "too_close_to_tell": 1}, "on_each_pair's_order": {"agree": 1, "disagree": 0}}, "PBE0-D3(BJ) against ωB97M-V": {"on_each_member's_sign": {"agree": 2, "disagree": 0}, "on_each_pair's_order": {"agree": 1, "disagree": 0}, "mean_difference": -0.07, "mean_absolute_difference_as_percent_of_the_mean_size": 13.6, "mean_absolute_difference_in_changes_between_members_as_percent_of_their_mean_size": 0.0}, "r²SCAN-D4 against ωB97M-V": {"on_each_member's_sign": {"agree": 1, "disagree": 0, "too_close_to_tell": 1}, "on_each_pair's_order": {"agree": 1, "disagree": 0}, "mean_difference": -0.35, "mean_absolute_difference_as_percent_of_the_mean_size": 68.0, "mean_absolute_difference_in_changes_between_members_as_percent_of_their_mean_size": 16.2}}}, {"quantity": "standard potential against the hydrogen electrode, in V, with no outer waters", "methods_and_checks": ["Single points in def2-TZVPD and SMD water, with any CCSD(T) in a local approximation (DLPNO) and near its basis limit, on B3LYP-D4's structures and vibrations of the lowest forms that a learned potential proposed, at 25 °C. Each species' form was chosen by ωB97M-V, allowing for outer waters, and so needn't be its lowest without them, or in another method. Against 76 potentials that were measured, or follow from measured constants, ωB97M-V's values with no outer waters were 0.47 V off on average (83% of their mean size), with a mean error of +0.43. The other methods' average misses were: PBE0-D3(BJ) 0.36, r²SCAN-D4 0.27, LC-ωPBE-D3(BJ) 0.44, CCSD(T) 0.29 (on 12). Between like-charged cases that differ only in the ion or the ligand, the 104 changes were off by 29% of their measured mean size, and 99% of the 83 of 0.2 V or more had the right sign. Within one oxidation state, the 46 changes were off by 18% of their measured mean size, and 100% of the 35 of 0.2 V or more had the right sign. The check of ωB97M-V, whose marks were 0.3 V, 50% and 85%, was missed."], "members": [{"member": "Mo", "note": "[MoO₂Cl₂(H₂O)₂] + H⁺ + e⁻ ⇌ [MoOCl₂(OH)(H₂O)₂].", "ωB97M-V": 0.52, "PBE0-D3(BJ)": 0.4, "r²SCAN-D4": 0.07, "LC-ωPBE-D3(BJ)": 0.61}, {"member": "W", "note": "[WO₂Cl₂(H₂O)₂] + H⁺ + e⁻ ⇌ [WOCl₂(OH)(H₂O)₂].", "ωB97M-V": 0.04, "PBE0-D3(BJ)": -0.06, "r²SCAN-D4": -0.32, "LC-ωPBE-D3(BJ)": 0.13}], "agreement": {"margin": 0.05, "all methods": {"on_each_member's_sign": {"agree": 1, "disagree": 1}, "on_each_pair's_order": {"agree": 1, "disagree": 0}}, "PBE0-D3(BJ) against ωB97M-V": {"on_each_member's_sign": {"agree": 1, "disagree": 0, "too_close_to_tell": 1}, "on_each_pair's_order": {"agree": 1, "disagree": 0}, "mean_difference": -0.11, "mean_absolute_difference_as_percent_of_the_mean_size": 39.3, "mean_absolute_difference_in_changes_between_members_as_percent_of_their_mean_size": 4.2}, "r²SCAN-D4 against ωB97M-V": {"on_each_member's_sign": {"agree": 1, "disagree": 0, "too_close_to_tell": 1}, "on_each_pair's_order": {"agree": 1, "disagree": 0}, "mean_difference": -0.405, "mean_absolute_difference_as_percent_of_the_mean_size": 144.6, "mean_absolute_difference_in_changes_between_members_as_percent_of_their_mean_size": 18.8}, "LC-ωPBE-D3(BJ) against ωB97M-V": {"on_each_member's_sign": {"agree": 1, "disagree": 0, "too_close_to_tell": 1}, "on_each_pair's_order": {"agree": 1, "disagree": 0}, "mean_difference": 0.09, "mean_absolute_difference_as_percent_of_the_mean_size": 32.1, "mean_absolute_difference_in_changes_between_members_as_percent_of_their_mean_size": 0.0}}}]}